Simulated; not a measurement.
{"formula": "InAlAs2", "space_group": "R3m", "property": "point defect", "of": {"defect": "As on Al's site"}, "method": {"name": "r²SCAN+rVV10 supercell at one k-point, searched from several starting structures in PBEsol, corrected for its size, and set against HSE06's band edges", "program": "VASP 6.6.1, with our DFT code for the band edges and the permittivity, and pydefect 0.10.1 for the correction", "known_error": "This sort of defect wasn't checked systematically, but donors' levels deeper than 0.1 eV were 0.4 eV from measured ones on average, and anion vacancies' 0.6 eV; formation energies were 0.5 eV off for Schottky and Frenkel pairs, nearly all in halides, and a like calculation of neutral oxygen vacancies was 0.8 eV off."}, "notes": ["Charges from +2 to −4 were calculated, in a supercell of 48 atoms whose images lie 11.0 Å apart. There, at one mean-value k-point, away from Γ, VASP relaxed 28 defect structures with PBEsol, and then, with r²SCAN+rVV10, the best at each charge that the defect held. A relaxation stops, often at its first step in the second functional, once it is predicted to gain under 4 meV more in the first or 8 meV in the second, and that gain is counted. One that runs out of steps may have up to 50 meV left. The size correction (after Kumagai and Oba) uses a static permittivity of 12.2."], "caution": "Some of these results are doubtful; see the notes after them.", "values": {"host_band_gap_eV": 1.38, "stable_charges": [2, 1, 0], "transition_levels": [{"charges": "+2/+1", "above_valence_band_eV": 0.08, "below_conduction_band_eV": 1.31}, {"charges": "+1/0", "above_valence_band_eV": 0.5, "below_conduction_band_eV": 0.89}], "formation_energy_with_fermi_level_at_valence_band_top_eV": {"+2": 0.83, "+1": 0.91, "0": 1.4, "-1": 3.04, "-2": 4.62}, "formation_energy_with_fermi_level_in_mid_gap_eV": 1.4, "growth_for_these_energies": {"favours_the_defect": "most", "chemical_potentials_from_elements_at_0_K_eV": {"As": 0.0, "Al": -1.22}, "in_equilibrium_with": ["the phases into which the crystal would decompose, in its place", "elemental As", "solid InAs from the Materials Project"]}, "opposite_growth": {"chemical_potentials_from_elements_at_0_K_eV": {"As": -0.72, "Al": -0.49}, "in_equilibrium_with": ["the phases into which the crystal would decompose, in its place", "elemental In", "solid AlAs from the Materials Project"], "adds_to_formation_energy_eV": 1.44}, "unpaired_electrons": {"+2": 0, "+1": 1, "0": 0}, "capture_of_a_carrier": {"charge_before": 1, "captures": "electron", "zero_phonon_line_eV": 0.89, "relaxation_energy_eV": 0.19, "mean_phonon_energy_meV": 28, "huang_rhys_factor": 6.7, "classical_barrier_to_nonradiative_capture_eV": 0.66, "emission_peak_if_radiative_eV": 0.7, "emission_width_at_300_K_eV": 0.24}}, "structure": {"cell": {"a": 4.149, "c": 20.368}, "sites": [["In", "3a", 0, 0, 0], ["Al", "3a", 0, 0, 0.4989], ["As", "3a", 0, 0, 0.1293], ["As", "3a", 0, 0, 0.6186]], "relaxed_in": "r²SCAN+rVV10", "starting_structure": "a guess, made by putting other elements into another crystal's structure, and relaxing or resizing it with learned potentials"}, "ground_state": {"method": "r²SCAN+rVV10", "program": "our DFT code", "energy_above_hull_meV_per_atom": 25, "magnetic_order": "none"}, "notes_on_the_results": {"notes": ["Aligned by the mean electrostatic potential, HSE06's valence-band top lies 0.18 eV below r²SCAN+rVV10's, and its conduction-band bottom 0.11 eV above r²SCAN+rVV10's, whose gap is 1.09 eV with the supercell's settings. Unless it is said below, a deep level stays put while those edges move, so its depth changes by that edge's shift.", "No negative state was found to be stable in the gap (though the crossing (0/−1) lies only 0.25 eV inside the conduction band).", "At a charge of +2, it has 4 As at 2.44 to 2.54 Å, where Al had 4 As at 2.44 to 2.51 Å. At a charge of +1, with one unpaired electron and 73% of the atoms' spin on four As, it has 4 As at 2.47 to 2.64 Å, where Al had 4 As at 2.44 to 2.51 Å. At a charge of 0, it has 4 As at 2.50 to 2.73 Å, where Al had 4 As at 2.44 to 2.51 Å.", "At a charge of −2 it or the atoms near it can rearrange, but the best such structure that was found misses being stable by 0.46 eV where it comes nearest: it has 3 As at 2.52 to 2.74 Å and 1 Al at 2.80 Å, where Al had 4 As at 2.44 to 2.51 Å (of which 1 As is now 3.38 Å away), and lies 1.1 Å off the site, and one As atom has moved 0.8 Å away from the defect's site.", "These energies put the crystal 24 meV per atom above its competing phases of other formulas, which is within the functional's error, so it is taken as level with them, which narrows the chemical potentials' range or fixes them.", "At a charge of +1 the defect can capture an electron from the conduction-band bottom, which frees 0.89 eV. The atoms then move, by 2.6 amu^½ Å in mass-weighted distance, and give 0.19 eV to phonons, so the emission peaks at 0.70 eV. Of that relaxation, 0.03 eV is the correction for the cell's size, mostly for the ions' polarisation beyond it. The motion and its forces are only those within the cell. By the forces that set off that motion, the phonons' mean energy is 28 meV, and so the Huang–Rhys factor is 6.7. That makes the band 0.17 eV wide at half its height in the cold, and 0.24 eV at 300 K. The two states' parabolas cross 0.66 eV up, which is the classical barrier to capture without light. Any error in HSE06's gap passes into these energies. Stiff modes rule the phonons' mean energy, so the Huang–Rhys factor is a lower bound. In our tests in GaN, this method's emission peaks were 0.15 to 0.9 eV too low.", "That near the valence-band top, and at so high a charge, (+2/+1) may not lie in the gap at all, given the error of the correction for the cell's size.", "With the Fermi level at the valence-band top, the formation energy is 6.60 eV at a charge of −3 and 8.53 eV at −4. By these runs those charges are never stable, and in a larger cell the defect may not keep them.", "The level (+2/+1) lies inside r²SCAN's own valence band, and would leave the gap if it moved with that edge to HSE06's. Only the nearest neighbours are listed, so longer bonds may be left out.", "The remaining notes are on the crystal's structure and ground state.", "The crystal lies 25 meV per atom above another structure of this formula, one from Alexandria in space group I-42d.", "At its size, the gap in r²SCAN+rVV10 is typically 20 to 40% too narrow, by our tests, and can be under half the real one."]}, "run_times": {"this_property": ["Our DFT code, r²SCAN single point, 2 runs (4 atoms): 5 s (108 k-points) and 5 s (392 k-points) on 4 vCPUs (AMD EPYC).", "Our DFT code, r²SCAN single point with band energies, 3 runs (4 atoms): from 5 s (108 k-points, bands at 68 k-points) to 6 s (196 k-points, bands at 4 k-points) on 4 vCPUs (AMD EPYC), summing to 17 s.", "Our DFT code, HSE06 single point with band energies (4 atoms, 196 k-points, bands at 1 k-point): 26 s on 16 vCPUs (AMD EPYC).", "Our DFT code, r²SCAN DFPT Γ-point phonons, permittivity and Born charges with their ground state (4 atoms, 256 k-points, 1,372-point k-mesh for the density and further k-points of its own for the field's response): 38 s on 16 vCPUs (AMD EPYC).", "pydefect, finite-size charge corrections, 30 runs: 2 s each on 4 vCPUs (Intel Xeon), summing to 60 s.", "Its runs, timed or not, include those on the perfect crystal, and any on an element, but not those behind its hull of competing phases."]}}